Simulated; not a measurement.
{"formula": "MnSe", "space_group": "F-43m", "property": "band gap", "method": {"name": "HSE06, without phonons or spin–orbit coupling", "program": "dft", "known_error": "In our tests on eight chalcogenides of divalent manganese, HSE06 missed the measured gap by 0.3 eV on average, and was about 1 eV too narrow in the one oxide."}, "notes": ["Whether the gap is direct is judged in the zone of the magnetic cell, which is 4 times as large as the crystal's primitive cell and folds its bands.", "Excitations within a partly filled d shell can absorb light far below this gap.", "The remaining notes are on the crystal's structure and ground state.", "r²SCAN can choose the wrong magnetic order, or give one to a crystal that really has none."], "caution": "The crystal's structure or ground state is in some doubt; see the notes after the results.", "values": {"band_gap_eV": 3.26, "gap_type": "direct", "least_direct_gap_eV": 3.26}, "measured": ["Measured on MnSe (F-43m): band gap 3.4 eV (film)."], "structure": {"cell": {"a": 5.841}, "sites": [["Mn", "4a", 0, 0, 0], ["Se", "4c", 0.25, 0.25, 0.25]], "relaxed_in": "r²SCAN", "starting_structure": "a measured one from the Crystallography Open Database"}, "ground_state": {"method": "r²SCAN", "program": "dft", "energy_above_hull_meV_per_atom": 0, "band_gap_eV": 2.2, "magnetic_order": "antiferromagnetic"}, "notes_on_the_results": {"notes": ["The remaining notes are on the crystal's structure and ground state.", "In its magnetic order, a distortion strains the crystal by up to 0.4%, which is averaged out in the structure that is given."]}, "run_times": {"this_property": ["HSE06 single point with band energies (8 atoms, 32 k-points, bands at 3 k-points, spin-polarised): 40 s on 16 vCPUs (AMD EPYC)."]}}